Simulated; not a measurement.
{"material": "amorphous Sb₂₃Ge₁₀Se₆₇", "nominal_atomic_percent": {"Ge": 10.0, "Sb": 23.0, "Se": 67.0}, "how_its_cells_were_made": "A learned potential (a NEP) cooled 6 melts of about 100 atoms (starting temperature 1200 K) at 0.7 K/ps, under 0.3 GPa, and another, PET-MAD, annealed them. VASP, in r²SCAN+rVV10 without spin, then relaxed each glass's atoms and volume at 0 K. The melts were cooled under a load, which was chosen to bring six trial glasses near their measured densities. So fast a quench leaves more disorder than a real glass has, and the composition may really crystallise or unmix.", "cell": "Number 1 of 6. One cell's values scatter about the glass's.", "atoms_in_the_cell": {"Ge": 10, "Sb": 22, "Se": 65}, "structure": {"method": "A learned potential's quench, last relaxed in r²SCAN+rVV10 by our DFT code.", "cubic_cell_side_angstrom": 14.383, "positions_angstrom": {"Ge": [[11.72, 10.64, 0.41], [14.3, 7.73, 9.08], [2.56, 1.64, 12.59], [11.51, 5.85, 10.39], [3.55, 7.1, 0.0], [4.57, 3.41, 4.73], [8.31, 0.76, 11.15], [13.7, 6.28, 2.95], [0.31, 2.27, 8.16], [4.12, 11.02, 5.03]], "Sb": [[14.19, 8.47, 5.49], [4.84, 6.44, 6.66], [8.65, 7.27, 8.53], [11.77, 10.38, 9.93], [1.56, 9.93, 0.99], [3.08, 9.54, 8.64], [9.72, 11.97, 5.93], [12.75, 2.54, 2.64], [11.98, 13.12, 3.13], [6.61, 10.59, 10.01], [10.88, 2.85, 8.68], [0.84, 12.6, 9.34], [7.9, 2.0, 5.23], [5.72, 1.76, 14.04], [5.07, 14.34, 3.04], [1.39, 4.51, 14.29], [8.48, 5.32, 11.84], [7.22, 9.07, 5.08], [3.63, 1.38, 7.36], [9.91, 12.28, 12.0], [0.25, 0.13, 0.4], [10.31, 7.63, 2.24]], "Se": [[1.08, 6.87, 7.2], [0.4, 4.16, 2.99], [1.26, 9.11, 10.44], [4.11, 8.64, 5.07], [13.8, 3.26, 6.21], [6.69, 10.21, 12.75], [3.89, 5.63, 4.39], [2.17, 11.23, 13.17], [9.85, 9.53, 5.07], [14.27, 0.5, 3.27], [4.5, 12.07, 7.19], [6.88, 7.97, 13.13], [9.46, 10.74, 8.87], [11.1, 12.88, 14.26], [7.39, 6.54, 5.95], [5.7, 11.55, 3.43], [3.64, 5.02, 1.14], [6.0, 2.67, 3.0], [12.77, 10.66, 2.53], [1.18, 7.68, 3.37], [7.22, 8.36, 2.49], [7.24, 1.3, 9.09], [9.78, 9.32, 0.29], [4.09, 11.13, 10.45], [9.1, 5.49, 1.33], [5.61, 3.44, 6.88], [2.39, 3.27, 8.65], [2.45, 1.62, 0.63], [12.66, 12.69, 9.04], [8.01, 2.4, 12.86], [12.9, 2.07, 0.11], [9.04, 12.86, 3.46], [12.44, 6.64, 0.98], [6.6, 14.06, 0.91], [6.8, 11.93, 7.61], [7.72, 4.95, 9.37], [10.82, 4.12, 11.84], [7.44, 13.13, 12.08], [1.36, 7.1, 13.57], [1.94, 11.84, 4.41], [0.7, 0.37, 11.98], [6.92, 6.07, 2.19], [12.25, 12.61, 5.64], [4.04, 9.1, 1.15], [10.58, 0.18, 10.96], [11.74, 2.14, 6.34], [1.37, 11.0, 7.3], [9.66, 0.75, 3.6], [4.63, 0.63, 11.95], [11.29, 5.4, 8.08], [8.91, 0.68, 7.52], [12.34, 6.7, 4.85], [13.75, 6.27, 10.88], [2.77, 1.89, 4.96], [14.31, 11.77, 12.64], [12.37, 8.67, 8.04], [4.9, 6.94, 12.4], [13.18, 2.38, 9.92], [13.17, 9.74, 13.13], [6.41, 14.31, 5.29], [9.94, 7.54, 11.09], [6.29, 8.14, 9.39], [0.98, 0.06, 7.4], [2.27, 12.21, 2.09], [2.49, 3.91, 11.98]]}}, "density": {"method": "The volume that VASP's r²SCAN+rVV10 gave after the learned potential's quench.", "known_error": "It was about 4% under the measured density in 32 chalcogenide glasses and films.", "g_per_cm3": 4.77}, "thermal_conductivity": {"method": "Calculated by the harmonic theory of Allen and Feldman, in r²SCAN+rVV10 without spin, by our plane-wave PAW DFT code. That relaxed the cell's atoms again at its volume, to 0.003 eV/Å, and found its force constants by perturbation theory, at 300 eV and Γ. They were interpolated to 4×4×4 wavevectors. The long-ranged forces of the Born charges are left out in this cell, where the filled and empty levels at that k-point, which may be a defect's, lie within 0.5 eV, and the levels there are smeared by 0.05 eV. A mode's diffusivity sums its couplings to the others by the heat flux, and we gave that sum's delta function a Gaussian's standard deviation of 0.37 meV, which is four spacings of the lower half of the modes. The modes have Bose–Einstein statistics, and the structure is frozen at every temperature. Anharmonicity, the long free paths of sound waves, any electrons' heat and a film's interfaces are left out.", "known_error": "It usually reads low, and it failed its check on changes. For about 35 chalcogenide glasses and films at room temperature, it gave a median of about 0.75 of the measured value, and 0.6 to 1.15 for eight in ten. Most bulk selenides read about 0.7, as did Ge₂Sb₂Te₅, the best-measured film, while one laboratory's films and two Te-rich glasses mostly read high. It followed the changes among bulk Ge–Ga–Se glasses, but among like tellurides it did worse than assuming none. Other temperatures are unchecked, and many such glasses soften or crystallise below 600 K.", "cautions": ["Some of these results are doubtful; see the notes after them."], "at_300_k_w_per_m_k": 0.162, "along_x_y_and_z_at_300_k_w_per_m_k": [0.159, 0.172, 0.155], "by_temperature_w_per_m_k": {"100 K": 0.149, "150 K": 0.157, "200 K": 0.16, "250 K": 0.161, "300 K": 0.162, "400 K": 0.163, "500 K": 0.163, "600 K": 0.163}, "notes_on_the_results": {"cautions": ["In this cell, some interpolated modes away from Γ are imaginary, and are left out."]}}, "run_times": ["r²SCAN+rVV10 relaxation, perturbation theory and Allen–Feldman sums in our DFT code (97 atoms): 961 s on 16 vCPUs (AMD EPYC)."]}